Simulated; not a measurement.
{"formula": "Na2InPuF8", "space_group": "Pmmm", "property": "effective masses", "method": {"name": "r²SCAN without spin–orbit coupling or phonons, as the bare bands' conductivity masses, averaged over each edge's carriers at 300 K", "program": "The DFT code and BoltzTraP2 26.3.1"}, "notes": ["A carrier's mass is the harmonic mean over directions.", "The distance to the next band is the least at one k-point, among the states within 0.1 eV of the edge.", "A density-of-states mass is that of one band with both spins which would hold as many carriers.", "The moments are held in their order, which a real crystal may have lost at 300 K. Another order, even of nearly the same energy, can halve or double a heavy mass.", "Values are capped at 50 mₑ. A heavier mass is only rough, and the interpolation's noise can make it far too light.", "In reality an actinide's 5f bands are much changed by spin–orbit coupling and by correlation, which are left out, so the figures for any edge that is made of them are only a rough guide.", "Coordinates of k are in the reciprocal axes of the conventional cell.", "The remaining notes are on the crystal's structure and ground state.", "A partly filled 5f shell has several states in r²SCAN, and a calculation can end in one that is up to 0.1 eV per atom above the lowest, with another gap and another ranking of the magnetic orders.", "r²SCAN puts the filled 5f levels of plutonium too high and the empty ones too low, so the real gap may be much wider than r²SCAN's, as it was by 1.5 to 2 eV in our tests of three dioxides.", "The ground state's two gaps alone don't show whether spin–orbit coupling has inverted the bands.", "With spin–orbit coupling a gap in r²SCAN is usually too narrow, unless the bands are inverted, so it needn't be nearer the real one than the gap without.", "r²SCAN can choose the wrong magnetic order, or give one to a crystal that really has none."], "caution": "Some of these results are doubtful; see the notes after them.", "values": {"electron_mass_mₑ": 10, "electron_masses_by_direction_mₑ": {"along a": 5.4, "along b": 9.5, "along c": "over 50"}, "electron_density_of_states_mass_mₑ": 6.3, "effective_density_of_conduction_states_at_300_K_per_cm3": 4e+20, "conduction_bottom_at": "zone-boundary point k = (0.5, 0.5, 0)", "distance_to_the_next_conduction_band_of_its_spin_eV": 0.14, "distance_to_the_conduction_bottom_of_the_other_spin_eV": 0.15, "hole_mass_mₑ": 39, "hole_masses_by_direction_mₑ": {"along a": 14, "along b": "over 50", "along c": "over 50"}, "hole_density_of_states_mass_mₑ": 18, "effective_density_of_valence_states_at_300_K_per_cm3": 1.9e+21, "valence_top_at": "zone-boundary point k = (0, 0.5, 0)", "distance_to_the_next_valence_band_of_its_spin_eV": 0.0, "distance_to_the_valence_top_of_the_other_spin_eV": "over 3"}, "structure": {"cell": {"a": 3.808, "b": 5.48, "c": 7.589}, "sites": [["Na", "2q", 0, 0, 0.233], ["In", "1f", 0.5, 0.5, 0], ["Pu", "1h", 0.5, 0.5, 0.5], ["F", "2m", 0, 0.2787, 0], ["F", "2n", 0, 0.2491, 0.5], ["F", "4v", 0.5, 0.2671, 0.2333]], "relaxed_in": "r²SCAN", "starting_structure": "a calculated one from the Alexandria database"}, "ground_state": {"method": "r²SCAN", "program": "dft", "energy_above_hull_meV_per_atom": 35, "magnetic_order": "ferromagnetic", "kind_of_order_is_decided_in_this_method": false}, "notes_on_the_results": {"notes": ["Spin–orbit coupling, which is left out, takes much of r²SCAN's gap, so the real masses may be far from these, and even several times lighter.", "Electrons, whose edge lies at the zone-boundary point k = (0.5, 0.5, 0): 5.41 mₑ along a, 9.50 along b and over 640 along c, with a harmonic mean of 10.3. Their density-of-states mass, that of one band with both spins which would hold as many carriers as all their valleys do, is 6.32 mₑ. At the edge's own wavevector, the next band of its spin lies 0.74 eV higher. Among the states within 0.1 eV of the edge, that vertical distance falls to about 0.14 eV. The other spin's edge lies about 0.15 eV higher.", "Holes, whose edge lies at the zone-boundary point k = (0, 0.5, 0): 14.0 mₑ along a, 230 along b and 2100 along c, with a harmonic mean of 39.3. Their density-of-states mass, that of one band with both spins which would hold as many carriers as all their valleys do, is 18.2 mₑ. At the edge's own wavevector, the next band of its spin lies 0.09 eV lower. Among the states within 0.1 eV of the edge, that vertical distance falls to zero. The other spin's edge lies about 4.65 eV lower.", "HSE06 puts the conduction bottom at Γ, so the electrons' masses may differ from these.", "HSE06 puts the valence top at zone-boundary point k = (0.5, 0.5, 0), so the holes' masses may differ from these.", "The gap of these bands, 0.51 eV, is well under HSE06's, 2.66, so their edges may be other states than the real ones, or have other shapes.", "The remaining notes are on the crystal's structure and ground state.", "The ground state's moments on plutonium are the spins alone, without the orbital moments that spin–orbit coupling brings. The real moments on plutonium, and their order, may be quite different, or they may vanish.", "The magnetic order is undecided, since the lowest states are too close to rank with confidence.", "The magnetic order is in doubt, since the runs that ranked the orders may have filled the orbitals differently."], "on_the_method": {"known_error": "We have no test on magnets or on bands as narrow as its electrons' and holes', whose masses depend strongly on the functional, and whose real carriers often hop as small polarons."}}, "run_times": {"this_property": ["r²SCAN single point with band energies, 5 runs (12 atoms, 240 k-points, spin-polarised): from 15 s (bands at 69 k-points) to 82 s (bands at 320 k-points) on 16 vCPUs, summing to 3.7 min.", "BoltzTraP2, band interpolation and Boltzmann transport (12 atoms, 5 bands, 314 irreducible k-points): 5 s on 4 vCPUs (AMD EPYC).", "Together these used 60 vCPU-minutes."]}}